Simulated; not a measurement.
{"fragment": "H", "formula": "H", "covered_by": "Si*, 16 in the cell, or 14.3 a nm²", "face": "Mo(110)", "about": "Part of a network of reactions for the thermal atomic layer deposition of Mo on itself. The slab was cut from the crystal at rev-vdW-DF2's lattice (a = 3.149 Å), and is 6.7 Å thick, with its lowest 50% of atoms held. In rev-vdW-DF2's tests of this slab with Cl, CO and an adatom, a finer k-mesh than the energies' moved an energy of adsorption by up to 0.03 eV (1.5%), a wider cell (where the site was the same) by 0.02 eV (0.8%), and more held layers by 0.02 eV (0.9%), where the percentages are of those energies' mean size. ", "method": "Plane-wave PAW DFT in our DFT code. rev-vdW-DF2 made the structures and vibrations, from starts that learned potentials proposed, and r²SCAN+rVV10, optB88-vdW and RPBE are single points on those structures. optB88-vdW is close kin to rev-vdW-DF2, so their agreement shows little. RPBE has no dispersion, so it binds large fragments too weakly, to the slab and to each other. A star marks what is adsorbed. Energies are electronic, with no zero-point energy unless they say so. PET-MAD ran with D3 dispersion. The slab is Mo64, with its lowest 32 atoms held, in a cell of 1.12 nm² by 22.5 Å, with a dipole correction. Its k-mesh is 2×2 shifted for structures and 3×3 for energies, which are extrapolated from a Gaussian smearing of 0.2 eV. Each energy had a search for lower electronic states. rev-vdW-DF2's also tested for a magnet, and the other methods have spin only where it found one. In a bond or a structure the slab's atoms are marked (s) and the layer's (l), and z is from the slab's highest atom under the layer alone. Atoms count as bonded within 1.22 times the sum of their covalent radii plus 0.1 Å, and hollows of different stacking aren't told apart. Wavenumbers are with the slab held still, so by the reduced mass the stretch of a bond to one of its atoms is too low, by up to about half where that atom is much the lighter. The layer is held still too, so the stretch of a heavy atom's bond to one of its light atoms can be several times too low. The layer serves as the surface. Its atoms stay near their places in the lowest arrangement found in which all touch the slab, and none of the slab's moves by over about 1.8 Å. Each energy is taken against that layer alone. Whatever the equation names is added to the whole layer. Whether such a layer would form, or last at a process's temperature, isn't tested here.", "the_layer_alone_in_rev-vdW-DF2": {"copies_by_their_bonds": {"Si to 3 Mo": 9, "Si to 4 Mo": 5, "Si to 2 Mo": 2}, "contacts_of_bonding_length_between_copies": {"Si–Si": 26}}, "known_errors": ["Against 9 binding energies of H, O and small molecules on Ru, Rh and Ir, derived from measurements, the mean absolute error was 0.33 eV (29% of the mean size) in rev-vdW-DF2, 0.49 (43%) in r²SCAN+rVV10, 0.33 (29%) in optB88-vdW and 0.29 (25%) in RPBE. In rev-vdW-DF2, all of them were too strong. RPBE's error is mostly that of NH₃ and two alkanes, which it binds too weakly or not at all. In rev-vdW-DF2, 7 differences between them of over 0.2 eV (0.61 on average) were 25% off, and 100% had the right sign. So rev-vdW-DF2 missed our pass mark (0.2 eV and 25%, with differences under 50% off and 85% right in sign). Trends between faces are barely tested. No measured case had a halogen, a precursor or a large ligand, or was on Mo or a compound.", "That check is of clean faces. Among spectators only two values were checked, water's binding among O on Ru and CO's barrier to burning among O on Rh (with 0.44 of a layer, against the measured 0.5), and the mean absolute error was 0.18 eV (20% of the mean size) in rev-vdW-DF2, 0.33 (37%) in r²SCAN+rVV10, 0.18 (21%) in optB88-vdW and 0.27 (30%) in RPBE. These are too few for a pass.", "A lower arrangement may exist. A fragment that is no step's reactant has seldom had such a start.", "Of 161 random states and tops on covered faces, a search twice as long from another seed found one lower by over 0.1 eV for 29 (18%), by 1.12 eV at most, and only a higher one for 25. It found one for 1 of the 2 that had none.", "In 14 random cases with no spin in the narrower cells, VASP's r²SCAN+rVV10 gave the saddles' heights over their two ends within 0.008 eV of this program's on average (1.0% of their mean size), and 0.04 eV at worst."], "search": "The learned potential PET-MAD relaxed 32 starts. Another learned potential relaxed the lowest again, with more starts. DFT relaxed 2 of the proposed structures.", "reaction": "0.5 H2(g) → H*", "its_energy_eV": {"covered": {"rev-vdW-DF2": -0.31, "r²SCAN+rVV10": -0.46, "optB88-vdW": -0.31, "RPBE": -0.21, "range": "0.25 eV, 78% of their mean size (0.15 eV without RPBE)", "signs": "agree"}, "clean": {"rev-vdW-DF2": -0.7, "r²SCAN+rVV10": -0.81, "optB88-vdW": -0.67, "RPBE": -0.58}}, "rise_from_the_clean_face_eV": {"rev-vdW-DF2": 0.39, "r²SCAN+rVV10": 0.35, "optB88-vdW": 0.36, "RPBE": 0.37, "range": "0.04 eV, 11% of their mean size (0.04 eV without RPBE)", "signs": "agree"}, "in_rev-vdW-DF2": {"bonded": "H to 1 Si", "bonded_on_the_clean_face": "H to 3 Mo", "bonds_to_the_slab_Å": {"H1–Si(l)": [1.5]}, "bader_charge_e": -0.6, "work_function_eV": {"the_layer_alone": 4.97, "with_it": 4.86}, "wavenumbers_cm-1": "504 564 2053", "structure_Å": "H1 0.00 0.00 3.26; Si(l) 0.17 0.04 1.77"}, "run_times": ["a search for a fragment's layers with the learned potential PET-MAD (89 atoms): 1,412 s on 16 vCPUs (AMD EPYC).", "anneals by molecular dynamics, and relaxations with a learned potential, and not DFT (80 atoms): 109 s on one shared H100.", "relaxations with a learned potential, and not DFT, 2 runs (80 to 81 atoms): 2 to 7 s each on one shared H100.", "rev-vdW-DF2 relaxation of a slab in our DFT code, 7 runs (80 to 81 atoms): 53 to 296 s each on 16 vCPUs (AMD EPYC, Intel Xeon).", "rev-vdW-DF2 single point on a slab in our DFT code, with a search for lower electronic states, 3 runs (80 to 81 atoms): 25 to 346 s each on 16 vCPUs (AMD EPYC).", "a search for a fragment's poses with the learned potential PET-MAD (81 atoms): 140 s on 16 vCPUs (Intel Xeon).", "r²SCAN+rVV10 single point on a slab in our DFT code, with a search for lower electronic states, 2 runs (80 to 81 atoms): 119 to 224 s each on 16 vCPUs (AMD EPYC).", "optB88-vdW single point on a slab in our DFT code, with a search for lower electronic states, 2 runs (80 to 81 atoms): 53 to 118 s each on 16 vCPUs (AMD EPYC, Intel Xeon).", "RPBE single point on a slab in our DFT code, with a search for lower electronic states, 2 runs (80 to 81 atoms): 43 to 44 s each on 16 vCPUs (AMD EPYC).", "rev-vdW-DF2 force constants of an adsorbate by finite differences in our DFT code (81 atoms): 158 s on 16 vCPUs (Intel Xeon)."]}